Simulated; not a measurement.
{"film": "amorphous GeSe", "guest": "W", "method": "Plane-wave PAW DFT in our DFT code, at Γ, in fixed periodic cells with one added atom of the guest. Many starts were proposed by a learned potential, and r²SCAN found every structure here, with a cutoff of 330 eV, coarse grids and a held total spin. Energies are single points at those structures, with a free spin and the program's search for lower electronic states, in r²SCAN, r²SCAN+rVV10 and PBEsol at 570 eV, and in HSE06 and DD-PBE0 at 510 eV. (The cutoffs are smooth, and the program's warnings quote their upper ends, 10% higher.) Another method may prefer another site, spin or path than r²SCAN's. DD-PBE0 is PBE0 with 1/ε∞ of exact exchange, here 0.11. A full shell with a wide gap was tested for a magnetic state only in r²SCAN. There is no spin–orbit coupling, and no thermal or zero-point term. A cell's highest filled and lowest empty Kohn–Sham levels are given where they lie at the guest, shifted for its images, which can put them outside the gap.", "cells": "The film is modelled by 6 periodic cells, with no surface, which were chosen from 10 for a low energy and a wide gap. First a learned NEP potential quenched them from the melt at a median rate of about 0.5 K/ps under 0.3 GPa, and the learned PET-MAD-S 1.6 annealed those. r²SCAN, in an earlier build of our DFT code, then aged each by keeping whichever of over 100 local disturbances lowered it, and r²SCAN+rVV10 relaxed it to zero stress. This record uses 2 of them.", "check_against_measurements": "We found no measured energy of solution or charge level to check these against. In As₂Se₃, cells with Cu, Ag or Au are stablest at −1 at mid-gap, while tracers of all three drift as about +1 in the real glass. In HSE06, +1 lies under 0.1 eV higher (4% of the gap or less). The guest's Bader charge is nearly the same at both, so the glass holds the two further electrons. Ten ions' bonds in silica, two silicate glasses and As₂Se₃ were a mean of 3.7% from those in X-ray absorption, and mostly too long, which missed our mark of 3%. The measured ions have compensating charges nearby, which these lack, and six are in a glass of another composition.", "known_errors": "Cells scatter by a median 0.14 eV, and in 10 trials another seed's first search moved the stablest energy by a mean of 0.15 eV (each about 6% of a typical one), and at worst by 0.65 eV. In cells four times as large, 9 energies at charge +1 moved by a mean of 0.02 eV (about 1%), 16 at +2 by 0.10 eV (2%), and 10 at higher charges by 0.25 eV (5%), and at worst by 0.53 eV. About a tenth of charged sites have a potential that is centred away from the guest, and can be further off. VASP's r²SCAN, at the same structures, differed from 21 energies of solution by a mean of 0.04 eV (1.5%). A search twice as hard found a site over 0.1 eV lower for 16 of 81 charges, and ended that much higher for 3. Real films have rarer and deeper sites, and other defects, than a few small cells do, and their density may differ.", "film_alone": {"atoms_in_a_cell": {"Ge": 52, "Se": 52}, "density_g_per_cm3": 4.72, "r²SCAN_permittivity_at_Γ_as_a_median_of_three_cells": {"static": 15.19, "optical": 8.98}, "gap_at_Γ_eV": {"r²SCAN": 0.98, "r²SCAN+rVV10": 0.97, "PBEsol": 0.78, "HSE06": 1.33, "DD-PBE0": 1.3}}, "definitions": "An energy of solution is that of moving one atom from its own crystal (bcc W, relaxed in each semilocal method on a dense mesh), or from the vacuum, to the lowest site found in a cell. Any electrons go to or from the middle of that method's gap. A real contact sets another Fermi level, and each eV higher adds the charge × 1 eV, so a negative energy needn't mean that the metal dissolves. A charge is the whole cell's, and needn't be the guest's oxidation state. Its images are corrected by Kumagai and Oba's scheme. Charges from 0 to +6 were tried. A learned potential relaxed over 100 starts in a cell, in its voids and its bonds, and at each charge r²SCAN relaxed the lowest few and some others. The guest replaces no atom, so a slow reaction with the film could end lower. A charge has values only if r²SCAN leaves no loose electron, hole or spin in the film in at least half of the cells, though the film's own bonds may take up or give a pair of electrons. A level under 0 or over the gap lies in a band. Two of the film's atoms count as bonded up to 0.33 Å over their covalent radii's sum, unless both are Si, Ge, B or P and they share two or more N, O or C neighbours. A bond is listed as broken or made only if their distance also changes by over 0.5 Å, and a metal's contacts with metals, Si or Ge aren't listed.", "stablest_charge_at_mid-gap": {"r²SCAN": "0", "r²SCAN+rVV10": "0", "PBEsol": "0", "HSE06": "0", "DD-PBE0": "0"}, "its_mean_energy_of_solution_eV": {"from_its_crystal": {"r²SCAN": 1.07, "r²SCAN+rVV10": 1.05, "PBEsol": 0.86}, "from_the_free_atom": {"r²SCAN": -6.85, "r²SCAN+rVV10": -7.3, "PBEsol": -8.29, "HSE06": -6.53, "DD-PBE0": -6.96}}, "references'_moments_μB": {"the_free_atom": 6.0}, "mean_charge_levels_over_the_valence_edge_eV": {"r²SCAN": {"+6/+5": -0.34, "+5/+4": -0.31, "+4/+3": -0.23, "+3/+1": 0.12, "+1/0": 0.4}, "r²SCAN+rVV10": {"+6/+5": -0.34, "+5/+4": -0.31, "+4/+3": -0.23, "+3/+1": 0.1, "+1/0": 0.4}, "PBEsol": {"+6/+4": -0.31, "+4/+3": -0.16, "+3/+1": 0.07, "+1/0": 0.3}, "HSE06": {"+6/+5": -0.25, "+5/+3": -0.1, "+3/+1": 0.34, "+1/0": 0.57}, "DD-PBE0": {"+6/+4": -0.13, "+4/+3": -0.03, "+3/+1": 0.32, "+1/0": 0.6}}, "methods_agree_on": {"the_stablest_charge": true, "the_sign_from_its_crystal": true, "the_sign_from_the_free_atom": true}, "by_charge": {"0": {"mean_from_its_crystal_eV": {"r²SCAN": 1.07, "r²SCAN+rVV10": 1.05, "PBEsol": 0.86}, "mean_from_the_free_atom_eV": {"r²SCAN": -6.85, "r²SCAN+rVV10": -7.3, "PBEsol": -8.29, "HSE06": -6.53, "DD-PBE0": -6.96}, "r²SCAN_lowest_sites": {"cell 1": {"from_its_crystal_eV": 1.12, "film's_bonds_changed": {"broken": {"Ge–Se": 3}, "made": {"Ge–Ge": 1}}, "neighbours_Å": "Se 2.57, Ge 2.59, Se 2.62, Ge 2.62, Ge 2.65, Se 2.66, Se 2.71", "guest's_Bader_charge_e": 1.03, "cell's_moment_μB": 2.0, "guest's_Hirshfeld_moment_μB": 1.4, "highest_filled_level": {"over_the_film's_valence_edge_eV": 0.26, "share_on_the_guest": 0.37}, "atoms_within_3.6_Å_of_the_guest_xyz": "Se -1.95 -1.08 -1.27; Ge 1.84 -0.75 1.66; Se 1.69 -1.34 -1.48; Ge 0.21 1.63 -2.04; Ge -1.77 1.79 0.85; Se 1.64 1.64 1.30; Se -1.70 -0.39 2.08; Ge -2.06 0.70 -2.80"}, "cell 2": {"from_its_crystal_eV": 1.03, "film's_bonds_changed": {"broken": {"Ge–Se": 2}, "made": {"Ge–Se": 1, "Ge–Ge": 1}}, "neighbours_Å": "Ge 2.40, Ge 2.54, Se 2.57, Ge 2.58, Se 2.59, Se 2.60, Ge 2.69", "guest's_Bader_charge_e": 0.81, "cell's_moment_μB": 0, "highest_filled_level": {"over_the_film's_valence_edge_eV": 0.17, "share_on_the_guest": 0.21}, "atoms_within_3.6_Å_of_the_guest_xyz": "Ge 1.50 1.29 -1.36; Ge -0.48 -0.60 -2.42; Se 2.29 -1.11 0.34; Ge -0.71 2.47 0.17; Se -2.58 -0.15 -0.22; Se -0.13 0.08 2.59; Ge -0.37 -2.56 0.74; Ge 2.10 -0.70 2.66"}}}, "+1": {"mean_from_its_crystal_eV": {"r²SCAN": 1.16, "r²SCAN+rVV10": 1.14, "PBEsol": 0.95}, "mean_from_the_free_atom_eV": {"r²SCAN": -6.76, "r²SCAN+rVV10": -7.22, "PBEsol": -8.19, "HSE06": -6.44, "DD-PBE0": -6.9}, "r²SCAN_lowest_sites": {"cell 1": {"from_its_crystal_eV": 1.3, "charge_correction_in_that_eV": 0.09, "film's_bonds_changed": {"broken": {"Ge–Se": 3}, "made": {"Ge–Ge": 1}}, "neighbours_Å": "Se 2.46, Se 2.52, Ge 2.61, Se 2.63, Ge 2.64, Ge 2.69, Se 2.75", "guest's_Bader_charge_e": 1.1, "cell's_moment_μB": 1.0, "guest's_Hirshfeld_moment_μB": 0.76, "lowest_empty_level": {"over_the_film's_valence_edge_eV": 0.42, "share_on_the_guest": 0.36}, "atoms_within_3.6_Å_of_the_guest_xyz": "Se -2.01 -0.92 -1.09; Se 1.70 -1.23 -1.40; Ge 0.17 1.68 -1.99; Se 1.58 1.63 1.33; Ge 1.82 -0.75 1.76; Ge -1.77 1.81 0.93; Se -1.69 -0.36 2.14"}, "cell 2": {"from_its_crystal_eV": 1.02, "charge_correction_in_that_eV": 0.08, "film's_bonds_changed": {"broken": {"Ge–Ge": 1, "Ge–Se": 1}, "made": {"Ge–Se": 1}}, "neighbours_Å": "Ge 2.52, Ge 2.58, Se 2.61, Ge 2.61, Se 2.61, Se 2.63, Ge 2.63, Se 2.69", "guest's_Bader_charge_e": 0.92, "cell's_moment_μB": 1.0, "guest's_Hirshfeld_moment_μB": 0.65, "lowest_empty_level": {"over_the_film's_valence_edge_eV": 0.63, "share_on_the_guest": 0.35}, "atoms_within_3.6_Å_of_the_guest_xyz": "Ge -0.21 -1.98 -1.54; Ge 2.28 0.95 0.74; Se -1.95 -1.26 1.19; Ge -1.91 0.91 -1.53; Se -0.82 2.48 -0.01; Se 1.76 0.87 -1.75; Ge 0.12 0.14 2.63; Se 1.66 -2.11 0.16"}}}, "+2": {"mean_from_its_crystal_eV": {"r²SCAN": 1.58, "r²SCAN+rVV10": 1.57, "PBEsol": 1.31}, "mean_from_the_free_atom_eV": {"r²SCAN": -6.34, "r²SCAN+rVV10": -6.79, "PBEsol": -7.84, "HSE06": -6.02, "DD-PBE0": -6.49}, "r²SCAN_lowest_sites": {"cell 1": {"from_its_crystal_eV": 1.84, "charge_correction_in_that_eV": 0.26, "film's_bonds_changed": {"broken": {"Ge–Se": 3, "Ge–Ge": 1}, "made": {"Ge–Ge": 1, "Ge–Se": 1}}, "neighbours_Å": "Se 2.46, Se 2.52, Ge 2.61, Se 2.63, Ge 2.64, Ge 2.71, Se 2.74", "guest's_Bader_charge_e": 1.11, "cell's_moment_μB": 0.0, "guest's_Hirshfeld_moment_μB": 0.74, "atoms_within_3.6_Å_of_the_guest_xyz": "Se -1.99 -0.93 -1.11; Se 1.72 -1.22 -1.39; Ge 0.19 1.67 -1.99; Se 1.59 1.63 1.32; Ge 1.81 -0.76 1.76; Ge -1.77 1.83 0.92; Se -1.70 -0.35 2.12; Ge -2.09 0.80 -2.80"}, "cell 2": {"from_its_crystal_eV": 1.32, "charge_correction_in_that_eV": 0.31, "film's_bonds_changed": {"broken": {"Ge–Ge": 2}, "made": {"Ge–Se": 2}}, "neighbours_Å": "Ge 2.50, Ge 2.53, Se 2.56, Ge 2.58, Ge 2.58, Se 2.62, Se 2.68, Se 2.69", "guest's_Bader_charge_e": 0.85, "cell's_moment_μB": 0, "highest_filled_level": {"over_the_film's_valence_edge_eV": -0.06, "share_on_the_guest": 0.33}, "atoms_within_3.6_Å_of_the_guest_xyz": "Ge -0.05 0.75 2.38; Ge -0.15 -1.98 -1.57; Se -1.87 -1.26 1.21; Ge 2.32 0.92 0.65; Ge -1.87 0.87 -1.55; Se 1.72 0.89 -1.77; Se -0.82 2.55 -0.15; Se 1.67 -2.10 0.15"}}}, "+3": {"mean_from_its_crystal_eV": {"r²SCAN": 1.91, "r²SCAN+rVV10": 1.91, "PBEsol": 1.59}, "mean_from_the_free_atom_eV": {"r²SCAN": -6.01, "r²SCAN+rVV10": -6.45, "PBEsol": -7.56, "HSE06": -5.79, "DD-PBE0": -6.23}, "r²SCAN_lowest_sites": {"cell 1": {"from_its_crystal_eV": 2.27, "charge_correction_in_that_eV": 0.62, "film's_bonds_changed": {"broken": {"Ge–Se": 4, "Ge–Ge": 1}, "made": {"Ge–Se": 5}}, "neighbours_Å": "Se 2.48, Se 2.48, Se 2.54, Ge 2.59, Ge 2.64, Se 2.74, Ge 2.77", "guest's_Bader_charge_e": 1.11, "cell's_moment_μB": 1.0, "guest's_Hirshfeld_moment_μB": 0.67, "highest_filled_level": {"over_the_film's_valence_edge_eV": -0.4, "share_on_the_guest": 0.29}, "atoms_within_3.6_Å_of_the_guest_xyz": "Se -1.96 -1.50 -0.20; Se -0.33 2.24 1.02; Se 0.89 -0.80 -2.24; Ge 0.79 -2.25 1.00; Ge 0.14 0.43 2.60; Se 2.62 0.70 0.38; Ge -2.34 0.58 -1.38; Ge 2.90 0.44 -2.00"}, "cell 2": {"from_its_crystal_eV": 1.55, "charge_correction_in_that_eV": 0.58, "film's_bonds_changed": {"broken": {"Ge–Ge": 2, "Ge–Se": 2}, "made": {"Ge–Se": 3}}, "neighbours_Å": "Ge 2.51, Ge 2.55, Se 2.57, Ge 2.58, Ge 2.59, Se 2.64, Se 2.67, Se 2.70", "guest's_Bader_charge_e": 0.94, "cell's_moment_μB": 1.0, "guest's_Hirshfeld_moment_μB": 0.64, "atoms_within_3.6_Å_of_the_guest_xyz": "Ge -0.05 0.77 2.39; Ge -0.16 -1.97 -1.60; Se -1.66 -1.44 1.33; Ge -1.90 0.81 -1.54; Ge 2.33 0.94 0.62; Se 1.74 0.88 -1.77; Se -0.94 2.50 -0.08; Se 1.69 -2.11 0.05"}}}, "+4": {"mean_from_its_crystal_eV": {"r²SCAN": 2.63, "r²SCAN+rVV10": 2.63, "PBEsol": 2.14}, "mean_from_the_free_atom_eV": {"r²SCAN": -5.29, "r²SCAN+rVV10": -5.73, "PBEsol": -7.0, "HSE06": -4.98, "DD-PBE0": -5.55}, "r²SCAN_lowest_sites": {"cell 1": {"from_its_crystal_eV": 3.04, "charge_correction_in_that_eV": 1.13, "film's_bonds_changed": {"broken": {"Ge–Se": 4, "Ge–Ge": 1}, "made": {"Ge–Se": 5}}, "neighbours_Å": "Se 2.43, Se 2.48, Se 2.48, Ge 2.62, Ge 2.69, Ge 2.69, Se 2.82", "guest's_Bader_charge_e": 1.15, "cell's_moment_μB": 0, "lowest_empty_level": {"over_the_film's_valence_edge_eV": -0.18, "share_on_the_guest": 0.32}, "atoms_within_3.6_Å_of_the_guest_xyz": "Se -1.92 -1.50 0.01; Se 0.97 -0.58 -2.20; Se -0.31 2.27 0.94; Ge 0.86 -2.22 1.10; Ge 0.27 0.58 2.61; Ge -2.29 0.55 -1.30; Se 2.67 0.73 0.53; Ge 3.04 0.52 -1.83"}, "cell 2": {"from_its_crystal_eV": 2.22, "charge_correction_in_that_eV": 1.04, "film's_bonds_changed": {"broken": {"Ge–Ge": 2, "Ge–Se": 2}, "made": {"Ge–Se": 3}}, "neighbours_Å": "Se 2.48, Ge 2.52, Ge 2.56, Ge 2.58, Ge 2.61, Se 2.63, Se 2.64, Se 2.73", "guest's_Bader_charge_e": 0.99, "cell's_moment_μB": 0, "lowest_empty_level": {"over_the_film's_valence_edge_eV": -0.18, "share_on_the_guest": 0.34}, "atoms_within_3.6_Å_of_the_guest_xyz": "Se -1.68 -1.34 1.24; Ge 0.00 0.80 2.39; Ge -0.12 -1.99 -1.61; Ge -1.85 0.79 -1.63; Ge 2.37 0.92 0.61; Se -0.93 2.46 -0.12; Se 1.79 0.79 -1.77; Se 1.73 -2.11 0.03"}}}, "+5": {"mean_from_its_crystal_eV": {"r²SCAN": 3.43, "r²SCAN+rVV10": 3.42, "PBEsol": 2.89}, "mean_from_the_free_atom_eV": {"r²SCAN": -4.49, "r²SCAN+rVV10": -4.93, "PBEsol": -6.25, "HSE06": -4.26, "DD-PBE0": -4.76}, "r²SCAN_lowest_sites": {"cell 1": {"from_its_crystal_eV": 3.59, "charge_correction_in_that_eV": 1.44, "film's_bonds_changed": {"broken": {"Ge–Ge": 1, "Ge–Se": 3}, "made": {"Ge–Se": 4}}, "neighbours_Å": "Se 2.46, Se 2.51, Se 2.54, Ge 2.57, Ge 2.64, Ge 2.75, Se 2.76", "guest's_Bader_charge_e": 1.11, "cell's_moment_μB": 1.0, "guest's_Hirshfeld_moment_μB": 0.66, "lowest_empty_level": {"over_the_film's_valence_edge_eV": -0.08, "share_on_the_guest": 0.26}, "atoms_within_3.6_Å_of_the_guest_xyz": "Se -1.94 -1.50 -0.19; Se 0.95 -0.66 -2.23; Se -0.43 2.32 0.94; Ge 0.87 -2.17 1.08; Ge 0.33 0.58 2.55; Ge -2.32 0.61 -1.35; Se 2.59 0.86 0.42; Ge 2.93 0.63 -1.96"}, "cell 2": {"from_its_crystal_eV": 3.27, "charge_correction_in_that_eV": 1.77, "film's_bonds_changed": {"broken": {"Ge–Se": 3, "Ge–Ge": 2}, "made": {"Ge–Se": 5}}, "neighbours_Å": "Ge 2.52, Ge 2.54, Ge 2.55, Se 2.59, Ge 2.60, Se 2.64, Se 2.69, Se 2.77", "guest's_Bader_charge_e": 0.96, "cell's_moment_μB": 1.0, "guest's_Hirshfeld_moment_μB": 0.64, "atoms_within_3.6_Å_of_the_guest_xyz": "Ge -0.06 0.80 2.39; Ge -1.65 0.85 -1.73; Ge -0.25 -2.03 -1.54; Se -1.66 -1.43 1.39; Ge 2.34 0.96 0.60; Se 1.76 0.92 -1.74; Se -1.07 2.46 -0.06; Se 1.74 -2.15 0.03"}}}, "+6": {"mean_from_its_crystal_eV": {"r²SCAN": 4.26, "r²SCAN+rVV10": 4.25, "PBEsol": 3.54}, "mean_from_the_free_atom_eV": {"r²SCAN": -3.67, "r²SCAN+rVV10": -4.11, "PBEsol": -5.6, "HSE06": -3.35, "DD-PBE0": -3.99}, "r²SCAN_lowest_sites": {"cell 1": {"from_its_crystal_eV": 4.34, "charge_correction_in_that_eV": 2.05, "film's_bonds_changed": {"broken": {"Ge–Se": 3, "Ge–Ge": 1}, "made": {"Ge–Se": 6}}, "neighbours_Å": "Se 2.43, Se 2.49, Se 2.51, Ge 2.59, Ge 2.65, Se 2.76, Ge 2.80", "guest's_Bader_charge_e": 1.12, "cell's_moment_μB": 0, "atoms_within_3.6_Å_of_the_guest_xyz": "Se 0.97 -0.41 -2.19; Se -1.87 -1.64 0.02; Se -0.46 2.29 0.91; Ge 0.89 -2.08 1.26; Ge -2.32 0.39 -1.22; Se 2.59 0.80 0.52; Ge 0.56 0.81 2.62"}, "cell 2": {"from_its_crystal_eV": 4.18, "charge_correction_in_that_eV": 2.56, "film's_bonds_changed": {"broken": {"Ge–Se": 4, "Ge–Ge": 2}, "made": {"Ge–Se": 6}}, "neighbours_Å": "Se 2.52, Ge 2.53, Ge 2.54, Ge 2.57, Ge 2.58, Se 2.63, Se 2.63, Se 2.83", "guest's_Bader_charge_e": 0.99, "cell's_moment_μB": 0, "atoms_within_3.6_Å_of_the_guest_xyz": "Se -1.45 -1.45 1.47; Ge -1.66 0.82 -1.73; Ge -0.16 0.78 2.42; Ge -0.28 -2.04 -1.54; Ge 2.34 0.93 0.60; Se 1.78 0.79 -1.76; Se -1.04 2.42 -0.07; Se 1.79 -2.20 -0.06"}}}}, "doubts": ["Some of these results are doubtful; see the notes after them."], "notes_on_the_results": {"doubts": ["No lower charge than the stablest was tried.", "At charge +2 in cell 1, in r²SCAN, r²SCAN+rVV10, PBEsol, HSE06 and DD-PBE0, a hole lies in the film, or in a new bond between its anions.", "At charge +2 in cell 1, the state in r²SCAN, r²SCAN+rVV10, PBEsol, HSE06 and DD-PBE0 has a moment of about 0 μB, but the structure was found with 2.", "At charge +6 in cell 2, the program questions the state or energy in DD-PBE0 (gap_may_close)."]}, "run_times": ["the guest's starting places, by geometry alone, 2 runs: 7 to 8 s each on 4 vCPUs (AMD EPYC 9755).", "relaxations with a learned potential, and not DFT, 28 runs (105 atoms): 4 to 24 s each on one shared H100.", "relaxations at each charge, in r²SCAN at the searches' cutoff, in our DFT code, 2 runs (105 atoms): 399 to 517 s each on one H100.", "single points in r²SCAN, then r²SCAN+rVV10, then PBEsol, with the search for lower states, in our DFT code, 16 runs (104 to 105 atoms): 242 to 1,085 s each on 8 vCPUs (AMD EPYC, AMD EPYC 9755).", "single points in HSE06, then DD-PBE0, with the search for lower states, in our DFT code, 2 runs (104 atoms): 42 to 49 s each on one H200.", "single points in HSE06, then DD-PBE0, with the search for lower states, in our DFT code, 14 runs (105 atoms): 39 to 69 s each on one H100.", "relaxations of the film with the guest taken out, in r²SCAN at the searches' cutoff, in our DFT code, 2 runs (104 atoms): 1,814 to 1,836 s each on 4 vCPUs (AMD EPYC 9755).", "single points in r²SCAN, with the search for lower states, in our DFT code, 2 runs (104 atoms): 475 to 1,012 s each on 8 vCPUs (AMD EPYC 9755).", "relaxations at each charge, in r²SCAN at the searches' cutoff, in our DFT code (105 atoms): 4,553 s on 4 vCPUs (AMD EPYC 9755).", "the free atom in r²SCAN, in our DFT code (1 atoms): 44 s on 8 vCPUs (AMD EPYC).", "the free atom in r²SCAN+rVV10, in our DFT code (1 atoms): 45 s on 8 vCPUs (AMD EPYC).", "the free atom in PBEsol, in our DFT code (1 atoms): 18 s on 8 vCPUs (AMD EPYC).", "the free atom in HSE06, in our DFT code (1 atoms): 46 s on 8 vCPUs (AMD EPYC).", "the free atom in DD-PBE0, in our DFT code (1 atoms): 56 s on 8 vCPUs (AMD EPYC 9755).", "the guest's own crystal, relaxed in r²SCAN, in our DFT code (1 atoms): 10 s on 8 vCPUs (AMD EPYC).", "the guest's own crystal, relaxed in r²SCAN+rVV10, in our DFT code (1 atoms): 9 s on 8 vCPUs (AMD EPYC).", "the guest's own crystal, relaxed in PBEsol, in our DFT code (1 atoms): 8 s on 8 vCPUs (AMD EPYC)."]}